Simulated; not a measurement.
{"formula": "Tl4CeSe4", "space_group": "C2/m", "property": "spin–orbit splittings at the band edges", "method": {"name": "r²SCAN with spin–orbit coupling", "program": "dft", "known_error": "In our tests on 11 semiconductors with no atom heavier than tellurium, r²SCAN's split-off energies were typically 5% under the measured ones (in Carrier and Wei, arXiv:cond-mat/0403409), while its gaps are usually too narrow, and its spin splittings have had only one test against measurement (Sakano et al., arXiv:1205.3005)."}, "notes": ["The bands, and so the gap, were made self-consistent with spin–orbit coupling, with no atom moved.", "The crystal has an inversion, which with time reversal keeps every level twofold, so no band's spins are split.", "Coordinates of k are in the reciprocal axes of the conventional cell.", "The remaining notes are on the crystal's structure and ground state.", "r²SCAN leaves the 4f electron of trivalent Ce at the Fermi level, which can make an insulator a metal. A partly filled 4f shell has several states in r²SCAN, and a calculation can end in one that is up to 0.1 eV per atom above the lowest.", "Without spin–orbit coupling, a narrow gap in r²SCAN+rVV10 of a compound of Sb, Te, Hg or Tl can be too wide as well as too narrow.", "With spin–orbit coupling a gap in r²SCAN+rVV10 is usually too narrow, so it needn't be nearer the real one than the gap without."], "caution": "The crystal's structure or ground state is in some doubt; see the notes after the results.", "values": {"r²SCAN_gap_without_the_coupling_eV": 0.61, "r²SCAN_gap_with_the_coupling_eV": 0.49, "valence_top_at": "near k = (0.12, 0, −0.31)", "conduction_bottom_at": "zone-boundary point k = (0.5, 0.5, 0)", "valence_spin_splitting_meV": 0, "valence_spin_splitting_coefficient_α_eV_Å": 0, "conduction_spin_splitting_meV": 0, "conduction_spin_splitting_coefficient_α_eV_Å": 0}, "structure": {"cell": {"a": 14, "b": 4.288, "c": 10.577, "beta": 120.67}, "sites": [["Tl", "4i", 0.1868, 0, 0.7584], ["Tl", "4i", 0.4196, 0, 0.5984], ["Ce", "2a", 0, 0, 0], ["Se", "4i", 0.1731, 0, 0.2971], ["Se", "4i", 0.3913, 0, 0.0599]], "relaxed_in": "r²SCAN+rVV10", "starting_structure": "a calculated one from the Alexandria database"}, "ground_state": {"method": "r²SCAN+rVV10", "program": "dft", "energy_above_hull_meV_per_atom": 0, "magnetic_order": "none"}, "notes_on_the_results": {"notes": ["Without the coupling, the conduction edge at the zone-boundary point k = (1, 0, 0) has three levels within 185 meV. With it, the second pair of levels there lies 232 meV higher than the first, and the third 295 meV higher. The closest fit to one threefold level has a split-off energy of 217 meV. That doesn't count as a value, since they may be unrelated f levels of Ce.", "Without the coupling, the valence edge isn't a threefold level that lies clear of the other bands, so it gets no split-off energy.", "The remaining notes are on the crystal's structure and ground state.", "Its Ce comes out tetravalent, with no moment, which is doubtful in a compound without N, O, F or Cl: in our tests Ce was trivalent in all 30 such compounds that had a gap and a measured structure, though most of their formulas ask for that. So the real crystal, if it exists, may have moments on Ce, and then a narrower gap or none, whatever the method's usual error."]}, "run_times": {"this_property": ["r²SCAN single point, 2 runs (9 atoms): 10 s (36 k-points) and 34 s (144 k-points) on 4 vCPUs (Intel Xeon).", "r²SCAN single point with band energies, 2 runs (9 atoms, 108 k-points): 15 s (bands at 59 k-points) and 24 s (bands at 141 k-points) on 16 vCPUs (Intel Xeon).", "r²SCAN+SOC single point with band energies (9 atoms, 81 k-points, with a search for the band edges over many further k-points): 27 s on 16 vCPUs (Intel Xeon).", "Together these used 21 vCPU-minutes."]}}